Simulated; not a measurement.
{"formula": "AuIn2PuO8", "space_group": "C2/m", "property": "electric field gradients and quadrupole couplings", "method": {"name": "r²SCAN+U (U = 1 eV on Pu)", "program": "dft", "known_error": "These runs use the DFT code's usual PAW data, as the ground state did."}, "notes": ["The gradients are for atoms at rest. Vzz is the tensor's principal value of largest size. A coupling is the size of eQVzz/h, for the isotope's tabulated quadrupole moment Q (Stone, IAEA, INDC(NDS)-0833, 2021). A site's number counts its element's sites in the structure's order.", "Spin–orbit coupling is left out, which can move the gradients at and beside Au, In and Pu. In our tests it moved some heavy elements' by next to nothing, and Bi's in Bi₂Se₃ by over half.", "The gradients are those of the magnetic state, whose order, uneven filling of the orbitals or slight distortion can give a site a gradient or an asymmetry that the structure's symmetry forbids. Where it makes a site's atoms differ, the largest is given. An NQR line leaves out the hyperfine field of that order, which would split it.", "The remaining notes are on the crystal's structure and ground state.", "r²SCAN+U can choose the wrong magnetic order, or give one to a crystal that really has none."], "caution": "Some of these results are doubtful; see the notes after them.", "values": {"sites": {"Au": {"Vzz_1e21_V_per_m2": 5.41, "asymmetry": 0.65, "Vzz_axis": "at 70° to its shortest bond (to O)", "isotope": "197Au", "quadrupole_coupling_size_MHz": 71.6, "highest_NQR_line_MHz": 38.2}, "In": {"Vzz_1e21_V_per_m2": -9.12, "asymmetry": 0.62, "isotope": "115In", "quadrupole_coupling_size_MHz": 170, "highest_NQR_line_MHz": 27.5}, "Pu": {"Vzz_1e21_V_per_m2": null}, "O1": {"Vzz_1e21_V_per_m2": -13.2, "asymmetry": 0.85, "isotope": "17O", "quadrupole_coupling_size_MHz": 8.16, "highest_NQR_line_MHz": 2.21}, "O2": {"Vzz_1e21_V_per_m2": -7.09, "asymmetry": 0.4, "isotope": "17O", "quadrupole_coupling_size_MHz": 4.39, "highest_NQR_line_MHz": 1.28}, "O3": {"Vzz_1e21_V_per_m2": -10.6, "asymmetry": 0.74, "isotope": "17O", "quadrupole_coupling_size_MHz": 6.54, "highest_NQR_line_MHz": 1.8}, "O4": {"Vzz_1e21_V_per_m2": 6.77, "asymmetry": 0.37, "isotope": "17O", "quadrupole_coupling_size_MHz": 4.19, "highest_NQR_line_MHz": 1.23}}}, "structure": {"cell": {"a": 7.211, "b": 6.665, "c": 6.757, "beta": 97.12}, "sites": [["Au", "2a", 0, 0, 0], ["In", "4i", 0.4677, 0, 0.2383], ["Pu", "2c", 0, 0, 0.5], ["O", "4g", 0, 0.3009, 0], ["O", "4h", 0, 0.3034, 0.5], ["O", "4i", 0.1721, 0, 0.2525], ["O", "4i", 0.2121, 0, 0.6762]], "relaxed_in": "r²SCAN+U (U = 1 eV on Pu)", "starting_structure": "a calculated one from the Alexandria database"}, "ground_state": {"method": "r²SCAN+U", "program": "dft", "energy_above_hull_meV_per_atom": 125, "magnetic_order": "antiferromagnetic"}, "notes_on_the_results": {"notes": ["In 10²¹ V/m², Vzz comes out as +115 (asymmetry 0.02) at Pu. That isn't given as a value, since the f shell may be partly filled, and this calculation can't be relied on for which of its orbitals are filled.", "By Löwdin's projections in the DFT code, Au's d orbitals hold 8.96 electrons, and dxy + dx²−y² − (dxz + dyz)/2 − dz² is −0.60, with z along the axis of Vzz. These counts move charge from anions to cations, so they compare only between sites with like neighbours, and to about 0.03 electron. A positive imbalance makes Vzz more positive, but uneven p orbitals, which aren't counted, often outweigh it.", "The gradient at Au is less sure than the known error says. Those of linear gold(I) were 11 to 38% too small, and those of square-planar gold(III) up to 1.9 mm/s off, most of all where the measured one is near zero.", "Where the asymmetry is near 1, Vzz's sign and axis say little.", "The remaining notes are on the crystal's structure and ground state.", "The ground state's moments on plutonium are the spins alone, without the orbital moments that spin–orbit coupling brings. The real moments on plutonium, and their order, may be quite different, or they may vanish.", "The electrons with a U may settle in several states, and this is the lowest that a search found in this cell."]}, "run_times": {"this_property": ["r²SCAN+U single point with electric field gradients (24 atoms, 128 k-points, spin-polarised): 85 s on 16 vCPUs (Intel Xeon).", "r²SCAN+U single point (24 atoms, 128 k-points, spin-polarised): 94 s on 16 vCPUs (Intel Xeon).", "Together these used 48 vCPU-minutes."]}}